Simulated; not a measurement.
{"formula": "PdCrO2", "space_group": "R-3m", "property": "relaxed structure and ground state", "method": {"name": "optB86b-vdW", "program": "VASP 6.6.1", "in_general": "The crystal is relaxed with density functional theory in VASP, a plane-wave PAW code, using optB86b-vdW, a nonlocal van der Waals functional, with spin. DFT starts from a learned potential's guess (PET-MAD or PET-OMat) where that lies near the starting structure, and from the starting structure too where the guess goes far. A few collinear magnetic orders are tried wherever a moment survives, and the relaxation keeps the starting symmetry unless such an order lowers it. All this is at 0 K, for perfectly ordered crystals, without zero-point energy, spin–orbit coupling or a Hubbard U. VASP gives the energies, forces and stresses, and our own optimiser moves the atoms and the cell, with the stress corrected for the finite cutoff.", "caveats": ["This functional's exchange is a GGA's, which makes a magnetic insulator's gap far too narrow, or closes it. In our test rev-vdW-DF2 gave NiCl₂ 1.0 eV, where HSE06 gave 4.2.", "The ground state's runs didn't search the filling of the open d or f shell, so a state of lower energy, perhaps with a gap, may have been missed."]}, "notes": ["This functional's exchange is a GGA's, which makes a magnetic insulator's gap far too narrow, or closes it. In our test rev-vdW-DF2 gave NiCl₂ 1.0 eV, where HSE06 gave 4.2."], "structure": {"cell": {"a": 2.889, "c": 18.33}, "sites": [["Pd", "3a", 0, 0, 0], ["Cr", "3b", 0, 0, 0.5], ["O", "6c", 0, 0, 0.11]], "relaxed_in": "optB86b-vdW", "starting_structure": "a calculated one from the Materials Project", "before_relaxation": {"space_group": "R-3m", "cell": {"a": 2.944, "c": 18.058}, "sites": [["Pd", "3a", 0, 0, 0], ["Cr", "3b", 0, 0, 0.5], ["O", "6c", 0, 0, 0.1113]]}}, "values": {"volume_Å3_per_atom": 11.04, "density_g_per_cm3": 7.16, "formation_energy_eV_per_atom": -1.503, "band_gap_eV": 0.0, "magnetic_order": "antiferromagnetic", "net_spin_moment_μB_per_formula_unit": 0.0, "largest_atomic_spin_moment_μB": 2.18}, "notes_on_the_results": {"notes": ["Relaxed PdCrO₂: space group R-3m, 4 atoms in the primitive cell, 11.04 Å³ per atom, 7.16 g/cm³", "Neighbours: Pd has 2 O at 2.02 Å (180° apart) and 6 Pd at 2.89 Å. Cr has 6 O at 1.96 Å [CrO₆ octahedron, angles 85 to 95°]. O has 3 Cr at 1.96 Å and 1 Pd at 2.02 Å. The shortest Cr–Cr distance is 2.89 Å and Pd–Cr 3.48 Å.", "Formation energy: −1.503 eV per atom, from fcc Pd (space group Fm-3m, ferromagnetic in optB86b-vdW, unlike the real metal), antiferromagnetic bcc Cr (space group Im-3m) and O₂ molecules.", "Magnetism: antiferromagnetic, with no net moment. Spins are opposed in 2/3 of the Cr–Cr pairs at 2.89 Å. The moments within atomic spheres, whose radii are about 0.4 of each atom's shortest bond and so grow with it, are Cr ±2.18 μB.", "This is the lowest state found from 11 collinear starts. On the structure relaxed from parallel spins, rougher runs with fewer k-points give the states these energies in meV per Cr, by the share of Cr–Cr pairs that are opposed: this order (2/3 at 2.94 Å, 1/3 at 5.09 Å and 2/3 at 6.26 Å), −57; 2/3 at 2.94 Å, 2/3 at 5.09 Å and 1/3 at 6.26 Å, −52; 2/3 at 2.94 Å, 2/3 at 5.09 Å and 2/3 at 6.26 Å, −46; 2/3 at 2.94 Å, 1/3 at 5.09 Å and 1/3 at 6.26 Å, −42; parallel, 0. With each relaxed and with the full k-points, this state lies 87 meV per Cr below parallel spins. The list leaves out further states, from −32 up.", "This order strains the crystal by up to 0.7% and shifts atoms by up to 0.05 Å, which is averaged out in the structure above.", "Band gap (optB86b-vdW): none, so it is a metal. Its electrons could fill whole bands, but these overlap the next by at least 0.70 eV. The density of states at the Fermi level, averaged over about 0.1 eV, is 0.16 per eV per atom."]}, "run_times": {"this_calculation": ["VASP, optB86b-vdW single point, 10 runs (light settings): from 22 s (4 atoms, 432 k-points) to 75 s (8 atoms, 196 k-points, spin-polarised) on 16 vCPUs, summing to 7.6 min.", "VASP, optB86b-vdW single point, 8 runs (16 atoms, spin-polarised): from 2.0 min (108 k-points, light settings) to 19 min (784 k-points) on 32 vCPUs, summing to 54 min.", "The learned potential PET-OMat, finite-difference Hessian to precondition DFT's relaxation, 6 runs: from 8 s (4 atoms) to 11 s (16 atoms) on 4 vCPUs (Intel Xeon), summing to 57 s.", "VASP, optB86b-vdW relaxation, 2 runs (4 atoms, spin-polarised): 2.7 min (400 k-points, 4 steps) and 5.0 min (2,700 k-points, 3 steps) on 16 vCPUs (AMD EPYC).", "VASP, optB86b-vdW relaxation, 4 runs (16 atoms, spin-polarised): from 7.3 min (100 k-points, 4 steps) to 69 min (784 k-points, 4 steps) on 32 vCPUs (AMD EPYC), summing to 2.5 h.", "VASP, optB86b-vdW single point with band energies (16 atoms, 784 k-points, bands at 179 k-points, spin-polarised): 50 min on 32 vCPUs (Intel Xeon).", "Together these used 141 vCPU-hours."]}}